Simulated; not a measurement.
{"formula": "CuScW2O8", "space_group": "C2/c", "property": "spin–orbit splittings at the band edges", "method": {"name": "r²SCAN with spin–orbit coupling", "program": "dft", "known_error": "In our tests on 11 semiconductors with no atom heavier than tellurium, r²SCAN's split-off energies were typically 5% under the measured ones (in Carrier and Wei, arXiv:cond-mat/0403409), while its gaps are usually too narrow, and its spin splittings have had only one test against measurement (Sakano et al., arXiv:1205.3005)."}, "notes": ["The bands, and so the gap, were made self-consistent with spin–orbit coupling, with no atom moved.", "The crystal has an inversion, which with time reversal keeps every level twofold, so no band's spins are split.", "Coordinates of k are in the reciprocal axes of the conventional cell.", "The remaining notes are on the crystal's structure and ground state.", "r²SCAN binds monovalent Cu in oxides too weakly against divalent Cu and the metal, by about 0.1 eV for each Cu atom in our test against measurement. So it makes Cu₂O unstable against CuO and Cu, though the real one is stable.", "r²SCAN puts Cu's and Ag's filled d levels too high, so such a compound's gap is typically 0.8 to 1.5 eV too narrow, and can close."], "values": {"r²SCAN_gap_without_the_coupling_eV": 0.95, "r²SCAN_gap_with_the_coupling_eV": 0.93, "valence_top_at": "near k = (0.65, 0.02, 0.46)", "conduction_bottom_at": "near k = (0.76, 0, 0.1)", "valence_spin_splitting_meV": 0, "valence_spin_splitting_coefficient_α_eV_Å": 0, "conduction_spin_splitting_meV": 0, "conduction_spin_splitting_coefficient_α_eV_Å": 0}, "structure": {"cell": {"a": 9.523, "b": 11.581, "c": 4.95, "beta": 91}, "sites": [["Cu", "4e", 0, 0.1609, 0.25], ["Sc", "4e", 0, 0.6629, 0.25], ["W", "8f", 0.2418, 0.0887, 0.7469], ["O", "8f", 0.1192, 0.1901, 0.6022], ["O", "8f", 0.127, 0.3196, 0.0966], ["O", "8f", 0.1436, 0.4439, 0.5654], ["O", "8f", 0.1417, 0.0501, 0.0588]], "relaxed_in": "r²SCAN", "starting_structure": "a calculated one from the Materials Project"}, "ground_state": {"method": "r²SCAN", "program": "dft", "energy_above_hull_meV_per_atom": 1, "magnetic_order": "none"}, "notes_on_the_results": {"notes": ["Without the coupling, neither edge is a threefold level that lies clear of the other bands, so no split-off energy is given."]}, "run_times": {"this_property": ["r²SCAN+SOC single point with band energies (24 atoms, 54 k-points, with a search for the band edges over many further k-points): 25 s on 16 vCPUs (AMD EPYC)."]}}